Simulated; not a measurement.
{"formula": "CaNi4P2", "space_group": "P4_2/mnm", "property": "relaxed structure and formation energy", "method": {"name": "r²SCAN", "program": "dft", "known_error": "On compounds other than oxides and halides in our tests, it missed measured formation enthalpies by 0.06 eV per atom and volumes by 1.6% on average. Its competing phases and elements may have used any of our builds. Put on one zero, their energies agreed within 0.13 meV per atom in nine of ten, but about one magnetic run in fifty ended in another state."}, "notes": ["A learned potential took the relaxation's first steps, and DFT finished it. No distortion of lower symmetry was looked for, except any that an order of spins or orbitals brings, so the crystal may be unstable against one.", "The hull is built from a list of measured and predicted phases of these elements, in the same method. Most of those were relaxed by a learned potential and then loosely by DFT, which in a few left the potential's cell as it was.", "In our tests the cohesive energies of 22 transition metals missed by 0.4 eV per atom on average, and a compound carries its elements' errors in proportion.", "The states at the Fermi level are averaged over about 0.1 eV.", "The formation energy is relative to fcc Ca, ferromagnetic fcc Ni and black P (measured enthalpies usually start from red P or else from white P, which lies higher).", "Our list of phases has no other structure of this formula, so none was compared."], "structure": {"cell": {"a": 7.124, "c": 3.51}, "sites": [["Ca", "2a", 0, 0, 0], ["Ni", "8i", 0.1656, 0.5813, 0], ["P", "4f", 0.2759, 0.2759, 0]], "relaxed_in": "r²SCAN", "before_relaxation": {"source": "a calculated one, made by putting other elements into a structure from the Materials Project or the Crystallography Open Database and relaxing it with the learned potential PET-OMat", "space_group": "P4_2/mnm", "cell": {"a": 7.148, "c": 3.547}, "sites": [["Ca", "2a", 0, 0, 0], ["Ni", "8i", 0.1656, 0.5819, 0], ["P", "4f", 0.2766, 0.2766, 0]]}}, "values": {"formation_energy_eV_per_atom": -0.719, "energy_above_hull_meV_per_atom": 17, "cohesive_energy_eV_per_atom": 4.64, "band_gap_eV": 0.0, "states_at_fermi_level_per_eV_per_atom": 0.63, "unenhanced_sommerfeld_coefficient_mJ_per_K2_per_mol_of_atoms": 1.47, "density_g_per_cm3": 6.28, "volume_Å3_per_atom": 12.72, "magnetic_order": "none", "dimensions_of_bonding": 3, "is_polar": false, "nearest_neighbours_Å": {"Ni–P": 2.27, "Ca–P": 2.78}, "neighbours": {"Ca": "6 P (2 at 2.78 and 4 at 2.86 Å) [CaP₆ octahedron, angles 76 to 104°]", "Ni": "3 P (2 at 2.27 and 1 at 2.31 Å) and 6 Ni (1 at 2.55, 4 at 2.56 and 1 at 2.63 Å)", "P": "6 Ni (4 at 2.27 and 2 at 2.31 Å) and 3 Ca (1 at 2.78 and 2 at 2.86 Å)"}, "shortest_distances_of_other_pairs_Å": {"Ca–Ni": 3.01, "Ca–Ca": 3.51}, "lowest_mixture_of_other_formulas": [{"formula": "Ca2Ni7P4", "space_group": "Pmn2_1", "share_of_atoms": 0.929, "formation_energy_eV_per_atom": -0.793, "structure_is_from": "the Materials Project"}, {"formula": "Ni", "share_of_atoms": 0.071}], "energy_above_that_mixture_meV_per_atom": 17}, "notes_on_the_results": {"notes": ["Through its 6 P, Ca shares edges with 2 Ca and 12 Ni, and corners with 8 Ca (Ca–P–Ca 142°) and 12 Ni. Through its 3 P, Ni shares edges with 3 Ca and 1 Ni, and corners with 3 Ca and 13 Ni (Ni–P–Ni 68 to 145°).", "The relaxed crystal is itself among the listed phases, one from OQMD.", "No lower state came from starting with parallel or opposed spins."]}, "run_times": {"relaxation_and_ground_state": ["The learned potential PET-OMat, first guess at the structure, which DFT may not use (14 atoms): 8 s on 4 vCPUs (AMD EPYC).", "r²SCAN single point, 2 runs (14 atoms): 14 s (504 k-points) and 16 s (72 k-points, spin-polarised) on 4 vCPUs (Intel Xeon).", "r²SCAN relaxation (14 atoms, 216 k-points, 5 steps): 15 s on 4 vCPUs (AMD EPYC).", "r²SCAN single point, 9 runs (14 atoms, light settings): from 9 s (180 k-points) to 42 s (180 k-points, spin-polarised) on 4 vCPUs (AMD EPYC), summing to 2.9 min.", "r²SCAN single point (28 atoms, 96 k-points, spin-polarised, light settings): 16 s on 16 vCPUs (AMD EPYC).", "r²SCAN single point with band energies (14 atoms, 252 k-points, bands at 148 k-points): 24 s on 4 vCPUs (AMD EPYC 9R45).", "Together these used 21 vCPU-minutes."]}}